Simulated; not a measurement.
{"formula": "Sr2Zn3InSn4", "space_group": "P-4m2", "property": "orbital make-up of the electronic states", "method": {"name": "r²SCAN, with Löwdin's projections of the states", "program": "our DFT code", "known_error": "In our tests on 61 crystals, our DFT code and VASP agreed within 0.05 eV on a centre and 1 point on a share nine times in ten, but another choice of orbitals often changes a share by 10 to 60% of itself, and typically moves a centre by 0.1 eV, or by 0.3 for an early metal's d and 0.7 for a metal's p."}, "notes": ["Our DFT code projects the states on free atoms' orbitals, made orthogonal by Löwdin's method, and our own script averages over energy, so counts and shares are approximate.", "A shell's centre is the mean energy of the middle 80% of its filled states, over all its element's atoms, and its marks are the means around their 10% and 90% points. Its count includes its share of the bonds, so a formally empty shell has one too.", "In our tests against measurement (in arXiv:1505.05245 and arXiv:2007.11150), r²SCAN put the d states of Zn and Cd 1.6 to 3.2 eV too high.", "Energies are from the Fermi level, and states are counted down to −17 eV. A shell may have gaps between its marks, so its centre is a mean and needn't be a level. Weight in a distant band can pull a mark far out, and the centre too.", "Densities of states are of both spins, and are converged to about 5%, except beside narrow peaks and in dips. Those at the Fermi level are averaged over about 0.1 eV, so beside a steep edge they take in its tail.", "The rest of the states lies in shells that aren't named, such as most elements' outer s, or in no orbital, as between the atoms. Most metals' empty p shells aren't projected on, so their neighbours' counts and shares take in part of that weight.", "The empty d shell of Sr is projected on for the shares, and not for the counts.", "The d shell of Sr is wide enough to take in part of the neighbours' states, so its weight at the Fermi level can be too high.", "These states are calculated without spin–orbit coupling, which would split In 5p and Sn 5p.", "The remaining notes are on the crystal's structure and ground state.", "r²SCAN puts grey tin, the reference for Sn, about 0.1 eV per atom too far below white tin, the metal (against the real difference in Mehl et al., arXiv:2010.07168). So a metal's formation energy can be about 0.1 eV too high for each Sn atom, as our fit to measured intermetallics also finds, with a wide scatter. That changes its energy above the hull only where elemental Sn is a competing phase."], "values": {"filled_shells": {"Zn 3d": {"electrons_per_atom": 10.0, "centre_eV": -7.89, "lower_mark_eV": -8.2, "upper_mark_eV": -7.6}, "In 5s": {"electrons_per_atom": 1.2, "centre_eV": -6.38, "lower_mark_eV": -9.8, "upper_mark_eV": -1.9}, "In 5p": {"electrons_per_atom": 2.3, "centre_eV": -4.24, "lower_mark_eV": -8.8, "upper_mark_eV": -1.4}, "Sn 5s": {"electrons_per_atom": 1.6, "centre_eV": -7.63, "lower_mark_eV": -9.9, "upper_mark_eV": -3.1}, "Sn 5p": {"electrons_per_atom": 3.5, "centre_eV": -2.93, "lower_mark_eV": -6.6, "upper_mark_eV": -0.8}}, "states_at_the_fermi_level_per_eV_per_atom": 0.16, "mean_states_per_eV_per_atom_in_ranges_from_the_fermi_level": {"−1.5 to 0 eV": 0.31, "−0.3 to 0 eV": 0.22, "0 to 0.3 eV": 0.18, "0 to 1.5 eV": 0.43}, "shares_at_the_fermi_level_percent": {"Sn 5p": 52, "Sr 4d": 15, "Sn 5s": 9, "In 5p": 4, "In 5s": 3, "Zn 3d": 1, "the rest": 16}, "states_at_the_fermi_level_per_eV_per_atom_of_its_element": {"Sr 4d": 0.12, "Zn 3d": 0.006, "In 5s": 0.05, "In 5p": 0.059, "Sn 5s": 0.037, "Sn 5p": 0.21}}, "structure": {"cell": {"a": 4.775, "c": 11.322}, "sites": [["Sr", "2g", 0, 0.5, 0.2561], ["Zn", "1a", 0, 0, 0], ["Zn", "2g", 0, 0.5, 0.6274], ["In", "1b", 0.5, 0.5, 0], ["Sn", "1c", 0.5, 0.5, 0.5], ["Sn", "1d", 0, 0, 0.5], ["Sn", "2g", 0, 0.5, 0.8587]], "relaxed_in": "r²SCAN", "starting_structure": "a calculated one from the Alexandria database"}, "ground_state": {"method": "r²SCAN", "program": "our DFT code", "energy_above_hull_meV_per_atom": 29, "magnetic_order": "none"}, "notes_on_the_results": {"notes": ["Within 1.5 eV of the Fermi level the density of states, per eV and atom and averaged over about 0.1 eV, is highest (0.65) at +0.95 eV. Within 1.5 eV of the Fermi level it is lowest (0.15) at +0.05 eV."]}, "run_times": {"this_property": ["Our DFT code, r²SCAN single point with density of states, 2 runs (10 atoms, 256 k-points, 1,176-point k-mesh for the density of states): 40 to 43 s each on 16 vCPUs (AMD EPYC).", "Of these, the runs added for the analysis of the shells (methods run: r²SCAN) used 11 vCPU-minutes.", "Of these, the runs added for the analysis of the Fermi level (methods run: r²SCAN) used 11 vCPU-minutes.", "A calculation may also rest on runs that weren't added for it."]}}